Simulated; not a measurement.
{"formula": "PrOs2Si2", "space_group": "I4/mmm", "property": "plasma frequency and Fermi velocity", "method": {"name": "r²SCAN", "program": "Our DFT code and BoltzTraP2 26.3.1", "known_error": "In our tests on 28 metals, its plasma frequencies missed the measured ones by 13% in the median and were mostly too high, most of all in the magnets Fe and FeSn, at 1.7 and 2.6 times the measured."}, "notes": ["BoltzTraP2 interpolated the bands from 210 irreducible k-points. The sums over the Fermi surface are at 300 K, without spin–orbit coupling. The plasma frequency is Drude's, unscreened. All electrons are taken to have one mean free path λ, which isn't calculated. Correlations that make electrons heavier are left out.", "The remaining notes are on the crystal's structure and ground state.", "Pr is calculated as trivalent, with its 4f electrons held in the core, so their moment and levels are left out. Its PAW file is pslibrary's, regenerated with an added f projector that was set by agreement with VASP.", "The ground state's values with spin–orbit coupling are our DFT code's without it, plus the changes that VASP finds in r²SCAN, since our DFT code can't add it with our PAW files that hold 4f electrons in the core."], "structure": {"cell": {"a": 4.208, "c": 9.938}, "sites": [["Pr", "2a", 0, 0, 0], ["Os", "4d", 0, 0.5, 0.25], ["Si", "4e", 0, 0, 0.3645]], "relaxed_in": "r²SCAN", "starting_structure": "a measured one from the Crystallography Open Database"}, "values": {"plasma_frequency_eV": 4.7, "rms_fermi_velocity_1e5_m_per_s": 5.66, "resistivity_times_mean_free_path_1e-16_ohm_m2": 13.7, "lowest_plasma_frequency_eV": 3.95, "highest_plasma_frequency_eV": 5.92, "resistivity_times_mean_free_path_along_best_axis_1e-16_ohm_m2": 9.49, "resistivity_times_mean_free_path_along_worst_axis_1e-16_ohm_m2": 17.6}, "ground_state": {"method": "r²SCAN", "program": "our DFT code", "energy_above_hull_meV_per_atom": 0, "magnetic_order_without_4f_moments": "none"}, "notes_on_the_results": {"notes": ["The plasma frequency is 3.95 eV in the ab plane and 5.92 along c, with a root mean square of 4.70. On their own k-mesh, these sums have 0.46 states per eV and atom at the Fermi level.", "The resistivity times λ is 17.6 × 10⁻¹⁶ Ω m² in the ab plane and 9.49 along c, with a harmonic mean of 13.7."]}, "run_times": {"this_property": ["Our DFT code, r²SCAN single point with band energies, 3 runs (5 atoms, 512 k-points): from 9 s (bands at 89 k-points) to 11 s (bands at 320 k-points) on 4 vCPUs (AMD EPYC), summing to 30 s.", "BoltzTraP2, band interpolation and Boltzmann transport, 2 runs (5 atoms, 5 bands): 7 s (89 irreducible k-points) and 8 s (210 irreducible k-points) on 4 vCPUs (AMD EPYC).", "Together these used 3.0 vCPU-minutes."]}}